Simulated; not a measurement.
{"formula": "YPt3", "space_group": "Pm-3m", "property": "relaxed structure and ground state", "method": {"name": "PBE+D3", "program": "dft", "in_general": "The crystal is relaxed with density functional theory in a plane-wave PAW code, using PBE+D3, with spin. That is PBE, a GGA functional, with the D3(BJ) correction for dispersion forces. DFT starts from a learned potential's guess (PET-MAD or PET-OMat) where that lies near the starting structure, and from the starting structure too where the guess goes far. A few collinear magnetic orders are tried wherever a moment survives, and the relaxation keeps the starting symmetry unless such an order lowers it. All this is at 0 K, for perfectly ordered crystals, without zero-point energy, spin–orbit coupling or a Hubbard U."}, "values": {"volume_Å3_per_atom": 16.89, "density_g_per_cm3": 16.57, "formation_energy_eV_per_atom": -1.004, "band_gap_eV": 0.0, "magnetic_order": "none"}, "structure": {"cell": {"a": 4.073}, "sites": [["Y", "1a", 0, 0, 0], ["Pt", "3c", 0, 0.5, 0.5]], "relaxed_in": "PBE+D3", "starting_structure": "a measured one from the Crystallography Open Database", "before_relaxation": {"space_group": "Pm-3m", "cell": {"a": 4.069}, "sites": [["Y", "1a", 0, 0, 0], ["Pt", "3c", 0, 0.5, 0.5]]}}, "measured": ["Measured at an unlisted temperature: a = 4.069 Å (Erdmann and Keller, Journal of Solid State Chemistry 7, 40, 1973; COD 1537937). The relaxed volume is 0.3% larger."], "notes_on_the_results": {"notes": ["Relaxed YPt₃: space group Pm-3m, 4 atoms in the primitive cell, 16.89 Å³ per atom, 16.57 g/cm³", "Neighbours: Y has 12 Pt at 2.88 Å [cuboctahedron]. Pt has 4 Y at 2.88 Å and 8 Pt at 2.88 Å [cuboctahedron].", "Formation energy: −1.004 eV per atom, from hcp Y (space group P6_3/mmc) and fcc Pt (space group Fm-3m).", "Magnetism: no moments. No lower state came from starting with parallel spins.", "Band gap (PBE+D3): none, so it is a metal. The density of states at the Fermi level, averaged over about 0.1 eV, is 0.77 per eV per atom."]}, "run_times": {"this_calculation": ["PBE+D3 single point, 4 runs (4 atoms): from 3 s (128 k-points, spin-polarised) to 5 s (500 k-points, spin-polarised, light settings) on 4 vCPUs (AMD EPYC), summing to 17 s.", "PBE+D3 relaxation, 2 runs (4 atoms): 5 s (9×9×9 k-mesh, 6 steps) and 14 s (3,456 k-points, 4 steps) on 4 vCPUs (AMD EPYC).", "PBE+D3 single point with band energies (4 atoms, 686 k-points, bands at 140 k-points): 8 s on 4 vCPUs (AMD EPYC).", "s-dftd3, D3 dispersion energies at several volumes (4 atoms): 1 s on 4 vCPUs (AMD EPYC).", "Together these used 3.0 vCPU-minutes."]}}